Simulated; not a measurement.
{"formula": "CaSn", "space_group": "I4/mmm", "property": "relaxed structure and formation energy", "method": {"name": "r²SCAN", "program": "dft", "known_error": "On alloys and other crystals with few anions or none in our tests, it missed measured formation enthalpies by 0.05 eV per atom and volumes by 1.5% on average. Its competing phases and elements may have used any of our builds. Put on one zero, their energies agreed within 0.13 meV per atom in nine of ten, but about one magnetic run in fifty ended in another state."}, "notes": ["A learned potential took the relaxation's first steps, and DFT finished it. No distortion of lower symmetry was looked for, except any that an order of spins or orbitals brings, so the crystal may be unstable against one.", "The values with spin–orbit coupling rest on a further run, with no atom moved. All the others leave it out.", "The hull is built from a list of measured and predicted phases of these elements, in the same method. Most of those were relaxed by a learned potential and then loosely by DFT, which in a few left the potential's cell as it was.", "The states at the Fermi level are averaged over about 0.1 eV.", "A label such as Ca1 counts that element's sites, in the structure's order.", "The formation energy is relative to fcc Ca and grey Sn.", "r²SCAN puts grey tin, the reference for Sn, about 0.1 eV per atom too far below white tin, the metal (against the real difference in Mehl et al., arXiv:2010.07168). So a metal's formation energy can be about 0.1 eV too high for each Sn atom, as our fit to measured intermetallics also finds, with a wide scatter. That changes its energy above the hull only where elemental Sn is a competing phase."], "values": {"formation_energy_eV_per_atom": -0.706, "energy_above_hull_meV_per_atom": 43, "cohesive_energy_eV_per_atom": 3.38, "band_gap_eV": 0.0, "states_at_fermi_level_per_eV_per_atom": 0.34, "unenhanced_sommerfeld_coefficient_mJ_per_K2_per_mol_of_atoms": 0.81, "density_g_per_cm3": 4.72, "volume_Å3_per_atom": 27.96, "magnetic_order": "none", "formation_energy_with_spin_orbit_eV_per_atom": -0.708, "band_gap_with_spin_orbit_eV": 0.0, "states_at_fermi_level_with_spin_orbit_per_eV_per_atom": 0.34, "dimensions_of_bonding": 3, "is_polar": false, "nearest_neighbours_Å": {"Sn–Sn": 3.1, "Ca–Sn": 3.37}, "neighbours": {"Ca1": "8 Sn at 3.37 Å and 4 Ca at 3.56 Å", "Ca2": "8 Sn (4 at 3.37 and 4 at 3.41 Å) and 5 Ca (4 at 3.56 and 1 at 3.72 Å)", "Sn": "2 Sn at 3.10 Å and 8 Ca (6 at 3.37 and 2 at 3.41 Å)"}, "lowest_mixture_of_other_formulas": [{"formula": "Ca7Sn6", "space_group": "Pnma", "share_of_atoms": 0.812, "formation_energy_eV_per_atom": -0.742, "structure_is_from": "the Materials Project"}, {"formula": "CaSn2", "space_group": "R-3m", "share_of_atoms": 0.188, "formation_energy_eV_per_atom": -0.548, "structure_is_by_analogy": true}], "energy_above_that_mixture_meV_per_atom": 0}, "measured": ["Measured on CaSn (Cmcm): formation enthalpy -38 kcal/mol (298 K).", "Measured on CaSn (Cmcm): formation enthalpy -38 kcal/mol, or -0.824 eV/atom (298 K)."], "structure": {"cell": {"a": 7.077, "c": 8.932}, "sites": [["Ca", "4d", 0, 0.5, 0.25], ["Ca", "4e", 0, 0, 0.2083], ["Sn", "8h", 0.2808, 0.2808, 0]], "relaxed_in": "r²SCAN", "before_relaxation": {"source": "a calculated one from the Alexandria database", "space_group": "I4/mmm", "cell": {"a": 7.167, "c": 8.831}, "sites": [["Ca", "4d", 0, 0.5, 0.25], ["Ca", "4e", 0, 0, 0.2074], ["Sn", "8h", 0.2809, 0.2809, 0]]}}, "notes_on_the_results": {"notes": ["The crystal lies 43 meV per atom above another structure of this formula, one from the Materials Project in space group Cmcm. That structure has a formation energy of −0.750 eV per atom and 30.3 Å³ per atom, and is listed with 4 atoms in its primitive cell. On its own mesh of k-points, that structure's gap is zero in r²SCAN. The Materials Project or the COD lists a sample in that space group.", "No moments survive from a start with parallel spins."]}, "run_times": {"relaxation_and_ground_state": ["The learned potential PET-MAD, first guess at the structure, which DFT may not use (8 atoms): 12 s on 4 vCPUs (Intel Xeon).", "r²SCAN single point, 4 runs (8 atoms): from 8 s (144 k-points, light settings) to 22 s (384 k-points) on 4 vCPUs (Intel Xeon), summing to 59 s.", "r²SCAN relaxation (8 atoms, 192 k-points, 4 steps): 16 s on 4 vCPUs (Intel Xeon).", "r²SCAN single point with band energies (8 atoms, 192 k-points, bands at 106 k-points): 26 s on 4 vCPUs (Intel Xeon).", "r²SCAN single point with density of states (8 atoms, 5×5×5 k-mesh, 10×10×10 k-mesh for the density of states): 19 s on 4 vCPUs (Intel Xeon).", "r²SCAN+SOC single point with density of states (8 atoms, 5×5×5 k-mesh, 10×10×10 k-mesh for the density of states): 19 s on 16 vCPUs (Intel Xeon).", "Together these used 14 vCPU-minutes."]}}